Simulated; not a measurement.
{"material": "amorphous Ta₁O₂.₁₄N₀.₂₄ on monolayer WSe₂", "family": "amorphous insulators on monolayer channels", "design": {"channel": "WSe2", "host": "Ta", "guest": null, "share": 0.4, "nitrogen": 0.1}, "what": "one periodic stack of amorphous Ta₁O₂.₁₄N₀.₂₄ and monolayer WSe₂, with two interfaces", "formula": "Ta35W12H8N9O78Se24", "method": "A stack is periodic, with one perfect trigonal prismatic sheet of 12 formula units between the two faces of a film of the insulator. The film was melted and quenched alone by the learned potential PET-MAD, with every mass set to 25 u, and four hydrogens on each face, which extra anions balance (two H₂O in an oxide). Restraints kept it within 21 Å, the anions apart, and each hydrogen on an anion near its face. That potential, with D3's dispersion, laid the sheet on the film and set the stack's height. Then r²SCAN+rVV10 relaxed its atoms for up to about eight steps at Γ, and r²SCAN at one other k-point lined up the sheet and the film's middle by the potentials at their atoms. The insulator's edges are medians over 6 cells of the glass alone, which PET-MAD quenched and r²SCAN relaxed. They are from PBE0 with 1/ε∞ of exact exchange, in one snapshot of PET-MAD's zero-point and 300 K vibrations. The sheet is cut from the 2H crystal, as r²SCAN+rVV10 relaxes that. Its edges are the free sheet's in HSE06, each moved as spin–orbit coupling moves r²SCAN's. The code is our DFT code, but for the crystal, the spin–orbit shifts and the glass's ε∞, which are VASP's.", "check_against_measurements": {"summary": "This method failed its check, against 20 barriers for holes by photoemission on MoS₂ and WS₂ of one or more layers. A change of insulator was 1.31 eV off (root mean square), where 0.5 was allowed and predicting no change gives 1.28. The values were 1.0 eV off, and the worst, one each of TiO₂ and ZnO, 2.5 eV. Three changes of channel on silica were 0.95 eV off, against 0.57. Six conduction edges by internal photoemission were from 0.4 eV too low to 1.4 eV too high. These figures are from before hydrogen was tethered to the anions in the melt. The channel's gap, which the barrier for electrons subtracts, is unchecked, as are the density, the permittivity and the bonds.", "properties": {}}, "caveats": ["The barriers rest on the dipoles of the film's faces, which the potential and the assumed amount of hydrogen set, and the standard errors leave that out. The potential feels no long-range field, and nothing keeps a film unpolarised. So a stack's barriers are for the film's middle, between faces whose own can differ by 2 eV. An insulator that is grown on a sheet may meet it quite differently, and its screening of the sheet's gap isn't included.", "A stack has a gap if r²SCAN gives it over 0.3 eV at its one k-point. The others are averaged in, and the mean is unsound if they are the majority.", "By our own rule, a cell is partly crystallised if its cations' strongest Bragg peak is over half a perfect crystal's. Glassy ones have 0.15 to 0.4 of it, and some lie between.", "The hybrid's gaps of these glasses can miss those of real films by about 2 eV either way. Silica's is 9.9 eV against a measured 8.9 (Afanas'ev and Stesmans, 2000).", "The quick quench leaves defects in some films, such as molecules of water, or silicon with under four anions."], "this_stack": {"electron_barrier_ev": 0.497, "hole_barrier_ev": 2.523, "r2scan_gap_at_one_k_point_ev": 1.622}, "mean_of_all_stacks": {"electron_barrier_ev": 0.1, "hole_barrier_ev": 2.92, "percent_with_a_gap": 93.75}, "partly_crystallised": false, "strongest_bragg_peak_of_the_cations": 0.199, "closest_pair_across_without_hydrogen": {"atoms": "Se–O", "angstrom": 2.92}, "hydrogens_on_no_anion": 0, "oxygens_with_two_or_more_hydrogens": 1, "quench_ps": 14.7, "structure_from_learned_potential": {"lattice_angstrom": [[11.424, 0.0, 0.0], [-5.712, 9.894, 0.0], [0.0, 0.0, 25.973]], "sites_fractional": [["W", 0.1499, 0.6635, 0.067], ["Se", 0.8151, 0.3296, 0.0035], ["Se", 0.8168, 0.3294, 0.1314], ["W", 0.316, 0.9963, 0.0671], ["Se", 0.9806, 0.662, 0.0049], ["Se", 0.983, 0.6624, 0.1318], ["W", 0.1487, 0.1624, 0.0664], ["Se", 0.8175, 0.8321, 0.0048], ["Se", 0.815, 0.8294, 0.132], ["W", 0.3162, 0.497, 0.0656], ["Se", 0.9813, 0.162, 0.0029], ["Se", 0.9843, 0.1646, 0.1312], ["W", 0.4826, 0.8297, 0.067], ["Se", 0.1484, 0.4964, 0.0024], ["Se", 0.1503, 0.4966, 0.1298], ["W", 0.4829, 0.3298, 0.0663], ["Se", 0.1487, 0.9948, 0.0032], ["Se", 0.1507, 0.9985, 0.1315], ["W", 0.6492, 0.6636, 0.0672], ["Se", 0.3161, 0.3289, 0.0018], ["Se", 0.3154, 0.33, 0.1288], ["W", 0.8158, 0.9973, 0.0681], ["Se", 0.4848, 0.6646, 0.0024], ["Se", 0.4811, 0.6617, 0.1305], ["W", 0.6492, 0.1627, 0.0676], ["Se", 0.316, 0.8298, 0.0025], ["Se", 0.3162, 0.8299, 0.1312], ["W", 0.8151, 0.4956, 0.068], ["Se", 0.4831, 0.1624, 0.003], ["Se", 0.4822, 0.1641, 0.131], ["W", 0.9833, 0.8304, 0.0683], ["Se", 0.6504, 0.4971, 0.0032], ["Se", 0.6477, 0.4961, 0.1308], ["W", 0.9826, 0.3294, 0.0668], ["Se", 0.6501, 0.9968, 0.0035], ["Se", 0.6481, 0.9958, 0.132], ["O", 0.6891, 0.6887, 0.7125], ["N", 0.3983, 0.4017, 0.5306], ["N", 0.0052, 0.4282, 0.3953], ["Ta", 0.9678, 0.5719, 0.4224], ["O", 0.8253, 0.1686, 0.4219], ["O", 0.0075, 0.6803, 0.5667], ["Ta", 0.189, 0.7367, 0.5948], ["Ta", 0.5712, 0.8269, 0.328], ["Ta", 0.3605, 0.1454, 0.8115], ["O", 0.6501, 0.8637, 0.8798], ["O", 0.1843, 0.2346, 0.2364], ["Ta", 0.6497, 0.827, 0.726], ["O", 0.2224, 0.627, 0.3327], ["O", 0.5705, 0.518, 0.444], ["O", 0.5975, 0.4637, 0.3197], ["Ta", 0.0138, 0.3226, 0.7783], ["N", 0.7774, 0.5388, 0.8218], ["Ta", 0.0044, 0.0341, 0.7746], ["Ta", 0.8146, 0.1891, 0.3504], ["O", 0.5105, 0.458, 0.6441], ["O", 0.5298, 0.9857, 0.5657], ["O", 0.4984, 0.109, 0.6505], ["O", 0.755, 0.8249, 0.3206], ["O", 0.8498, 0.6579, 0.2804], ["O", 0.4629, 0.6593, 0.5653], ["O", 0.8173, 0.9563, 0.7462], ["N", 0.5963, 0.4195, 0.7278], ["O", 0.98, 0.1615, 0.8166], ["O", 0.1781, 0.8379, 0.6576], ["O", 0.7699, 0.6724, 0.6137], ["Ta", 0.9458, 0.8718, 0.4556], ["O", 0.9104, 0.8614, 0.8139], ["N", 0.9895, 0.2446, 0.3184], ["O", 0.8741, 0.3507, 0.8], ["O", 0.1433, 0.3892, 0.4851], ["O", 0.2656, 0.2817, 0.6771], ["O", 0.9505, 0.4888, 0.2909], ["Ta", 0.4561, 0.5019, 0.2995], ["Ta", 0.432, 0.0777, 0.5804], ["O", 0.7368, 0.2931, 0.3345], ["O", 0.3632, 0.3004, 0.7792], ["O", 0.6897, 0.3857, 0.239], ["Ta", 0.2862, 0.0916, 0.4102], ["O", 0.5875, 0.978, 0.7295], ["O", 0.9986, 0.0948, 0.6048], ["O", 0.032, 0.7362, 0.8904], ["Ta", 0.0735, 0.2491, 0.6457], ["Ta", 0.7638, 0.4697, 0.3036], ["O", 0.2734, 0.3944, 0.3206], ["O", 0.7472, 0.7894, 0.4489], ["O", 0.9614, 0.8502, 0.3836], ["O", 0.891, 0.1975, 0.5242], ["Ta", 0.5637, 0.6782, 0.4311], ["O", 0.1814, 0.4633, 0.8012], ["N", 0.5001, 0.6775, 0.2708], ["O", 0.2126, 0.6188, 0.5471], ["N", 0.2081, 0.3778, 0.5977], ["O", 0.4018, 0.6159, 0.4695], ["O", 0.5614, 0.8373, 0.4002], ["O", 0.2685, 0.7352, 0.7382], ["O", 0.7066, 0.5037, 0.5241], ["O", 0.0364, 0.1944, 0.7235], ["O", 0.286, 0.7059, 0.844], ["O", 0.0629, 0.5727, 0.6383], ["O", 0.7369, 0.2701, 0.7108], ["N", 0.3568, 0.0354, 0.7458], ["Ta", 0.1254, 0.1906, 0.3011], ["O", 0.9157, 0.4506, 0.4847], ["O", 0.1262, 0.8283, 0.3086], ["O", 0.4423, 0.2451, 0.8728], ["O", 0.8571, 0.5387, 0.7163], ["O", 0.0277, 0.4152, 0.7166], ["N", 0.431, 0.234, 0.4423], ["O", 0.9522, 0.0416, 0.4732], ["O", 0.3425, 0.9756, 0.3838], ["O", 0.711, 0.9168, 0.5543], ["Ta", 0.8711, 0.7088, 0.8524], ["O", 0.1007, 0.7778, 0.7904], ["O", 0.7003, 0.0221, 0.3209], ["Ta", 0.963, 0.3261, 0.4616], ["Ta", 0.9117, 0.4279, 0.6635], ["Ta", 0.527, 0.374, 0.4921], ["O", 0.3812, 0.5436, 0.7298], ["Ta", 0.2486, 0.8071, 0.3449], ["Ta", 0.4162, 0.4016, 0.719], ["Ta", 0.5343, 0.8306, 0.5927], ["O", 0.5194, 0.7554, 0.7837], ["O", 0.1361, 0.7201, 0.4058], ["Ta", 0.8477, 0.6678, 0.5491], ["Ta", 0.2928, 0.5145, 0.5275], ["O", 0.4268, 0.8591, 0.3134], ["Ta", 0.9152, 0.8263, 0.3139], ["O", 0.2205, 0.149, 0.3544], ["O", 0.1456, 0.4542, 0.2436], ["O", 0.1449, 0.9855, 0.4562], ["O", 0.7667, 0.4412, 0.6298], ["O", 0.5192, 0.6277, 0.3613], ["Ta", 0.3249, 0.643, 0.7769], ["Ta", 0.8888, 0.0389, 0.5407], ["O", 0.0129, 0.9998, 0.2847], ["Ta", 0.085, 0.4577, 0.3117], ["Ta", 0.1926, 0.7997, 0.8509], ["Ta", 0.1904, 0.8812, 0.7253], ["Ta", 0.3572, 0.3378, 0.6006], ["O", 0.3626, 0.7795, 0.6235], ["Ta", 0.736, 0.4026, 0.7715], ["O", 0.9274, 0.6956, 0.4719], ["O", 0.7455, 0.7061, 0.8981], ["Ta", 0.7124, 0.5468, 0.6719], ["O", 0.9069, 0.8565, 0.5343], ["O", 0.8367, 0.5469, 0.3763], ["O", 0.3152, 0.9787, 0.857], ["O", 0.5274, 0.2298, 0.5397], ["O", 0.271, 0.9118, 0.5614], ["Ta", 0.557, 0.1163, 0.7192], ["O", 0.9319, 0.2844, 0.6327], ["O", 0.3139, 0.1588, 0.5981], ["O", 0.4393, 0.407, 0.2366], ["O", 0.0744, 0.9556, 0.7243], ["O", 0.6233, 0.8442, 0.6555], ["O", 0.5718, 0.2216, 0.7879], ["O", 0.1701, 0.0786, 0.8124], ["H", 0.3455, 0.3337, 0.2287], ["H", 0.4673, 0.6904, 0.2361], ["H", 0.6005, 0.3699, 0.2301], ["H", 0.1678, 0.3869, 0.2315], ["H", 0.524, 0.3317, 0.8741], ["H", 0.5998, 0.8305, 0.8477], ["H", 0.7193, 0.9555, 0.873], ["H", 0.7072, 0.7686, 0.8951]]}, "structure_after_r2scan": {"lattice_angstrom": [[11.424, 0.0, 0.0], [-5.712, 9.894, 0.0], [0.0, 0.0, 25.973]], "sites_fractional": [["W", 0.1073, 0.6605, 0.0591], ["Se", 0.774, 0.3275, 0.9963], ["Se", 0.7758, 0.3265, 0.1251], ["W", 0.2744, 0.994, 0.0594], ["Se", 0.9364, 0.6587, 0.9974], ["Se", 0.9423, 0.6601, 0.1252], ["W", 0.1083, 0.1608, 0.0602], ["Se", 0.7757, 0.8307, 0.9984], ["Se", 0.7748, 0.8278, 0.1257], ["W", 0.2745, 0.4947, 0.0592], ["Se", 0.9409, 0.1602, 0.9962], ["Se", 0.9435, 0.1631, 0.1252], ["W", 0.4415, 0.8275, 0.0594], ["Se", 0.1073, 0.4937, 0.9948], ["Se", 0.1085, 0.4957, 0.1236], ["W", 0.4413, 0.3277, 0.0603], ["Se", 0.1065, 0.9933, 0.9958], ["Se", 0.1099, 0.9952, 0.1249], ["W", 0.608, 0.6608, 0.0608], ["Se", 0.2748, 0.327, 0.9954], ["Se", 0.2745, 0.3289, 0.1237], ["W", 0.7749, 0.9959, 0.0616], ["Se", 0.443, 0.6609, 0.9954], ["Se", 0.44, 0.6607, 0.1242], ["W", 0.608, 0.1606, 0.0607], ["Se", 0.2745, 0.8272, 0.9941], ["Se", 0.2741, 0.8269, 0.1233], ["W", 0.7735, 0.4928, 0.0613], ["Se", 0.4424, 0.1615, 0.9961], ["Se", 0.4401, 0.1602, 0.1246], ["W", 0.9419, 0.8279, 0.0613], ["Se", 0.6081, 0.494, 0.9965], ["Se", 0.6074, 0.4939, 0.1251], ["W", 0.9419, 0.3279, 0.06], ["Se", 0.6097, 0.9957, 0.9962], ["Se", 0.6059, 0.9931, 0.1251], ["O", 0.7133, 0.6964, 0.7148], ["N", 0.4045, 0.4008, 0.5325], ["N", 0.0108, 0.4261, 0.3957], ["Ta", 0.9745, 0.572, 0.4239], ["O", 0.8321, 0.166, 0.4215], ["O", 0.0169, 0.6823, 0.5715], ["Ta", 0.199, 0.737, 0.5993], ["Ta", 0.579, 0.8266, 0.3302], ["Ta", 0.3807, 0.1505, 0.8137], ["O", 0.6616, 0.8589, 0.8834], ["O", 0.1923, 0.2294, 0.2383], ["Ta", 0.6664, 0.8308, 0.7292], ["O", 0.2232, 0.6243, 0.3337], ["O", 0.5736, 0.5142, 0.4448], ["O", 0.6027, 0.4631, 0.3225], ["Ta", 0.0359, 0.3161, 0.7747], ["N", 0.8096, 0.542, 0.8231], ["Ta", 0.0233, 0.0312, 0.7773], ["Ta", 0.8196, 0.1899, 0.3508], ["O", 0.526, 0.4563, 0.6461], ["O", 0.5358, 0.9834, 0.5683], ["O", 0.5123, 0.114, 0.6526], ["O", 0.7607, 0.8222, 0.3242], ["O", 0.8552, 0.6571, 0.2822], ["O", 0.469, 0.6575, 0.5689], ["O", 0.8322, 0.9572, 0.7519], ["N", 0.6157, 0.4252, 0.7293], ["O", 0.0089, 0.1696, 0.8183], ["O", 0.1944, 0.8392, 0.6631], ["O", 0.7748, 0.6749, 0.6153], ["Ta", 0.9532, 0.8703, 0.4585], ["O", 0.9308, 0.8606, 0.8171], ["N", 0.9939, 0.2446, 0.318], ["O", 0.8995, 0.3526, 0.7916], ["O", 0.1492, 0.39, 0.4868], ["O", 0.2797, 0.2988, 0.678], ["O", 0.954, 0.4852, 0.2908], ["Ta", 0.4612, 0.5006, 0.3013], ["Ta", 0.4417, 0.0777, 0.583], ["O", 0.7391, 0.2932, 0.336], ["O", 0.3769, 0.2988, 0.7777], ["O", 0.6927, 0.3905, 0.2395], ["Ta", 0.2886, 0.0877, 0.4123], ["O", 0.611, 0.9879, 0.7306], ["O", 0.0014, 0.1041, 0.6086], ["O", 0.0541, 0.7429, 0.8949], ["Ta", 0.082, 0.2665, 0.6479], ["Ta", 0.7672, 0.4681, 0.3043], ["O", 0.2776, 0.3932, 0.3208], ["O", 0.7528, 0.7848, 0.4524], ["O", 0.9654, 0.8497, 0.3864], ["O", 0.8932, 0.192, 0.5235], ["Ta", 0.5694, 0.678, 0.4331], ["O", 0.1979, 0.4664, 0.7965], ["N", 0.5088, 0.6783, 0.2732], ["O", 0.2204, 0.6192, 0.5508], ["N", 0.2192, 0.3824, 0.5984], ["O", 0.4094, 0.6169, 0.4727], ["O", 0.5723, 0.8388, 0.4029], ["O", 0.2901, 0.7404, 0.7406], ["O", 0.7128, 0.5029, 0.5253], ["O", 0.0532, 0.1772, 0.7248], ["O", 0.3091, 0.7077, 0.8473], ["O", 0.076, 0.5768, 0.6442], ["O", 0.7561, 0.2775, 0.7075], ["N", 0.3775, 0.042, 0.7483], ["Ta", 0.1308, 0.189, 0.3025], ["O", 0.9189, 0.4466, 0.4845], ["O", 0.1285, 0.8266, 0.3122], ["O", 0.4616, 0.2606, 0.8715], ["O", 0.873, 0.5433, 0.7158], ["O", 0.0507, 0.382, 0.7043], ["N", 0.4334, 0.2308, 0.4453], ["O", 0.9651, 0.0403, 0.4771], ["O", 0.3473, 0.9747, 0.3857], ["O", 0.7187, 0.9165, 0.5574], ["Ta", 0.8935, 0.7103, 0.8566], ["O", 0.1345, 0.7865, 0.7988], ["O", 0.7055, 0.0214, 0.3218], ["Ta", 0.9683, 0.324, 0.4614], ["Ta", 0.9166, 0.4237, 0.6597], ["Ta", 0.533, 0.3739, 0.4928], ["O", 0.4115, 0.5557, 0.7336], ["Ta", 0.2532, 0.8054, 0.3471], ["Ta", 0.4338, 0.4078, 0.7201], ["Ta", 0.5438, 0.8287, 0.5957], ["O", 0.5411, 0.766, 0.7871], ["O", 0.1453, 0.7188, 0.409], ["Ta", 0.8557, 0.665, 0.5515], ["Ta", 0.2972, 0.5123, 0.5297], ["O", 0.4315, 0.8555, 0.3172], ["Ta", 0.922, 0.8252, 0.3161], ["O", 0.2214, 0.1475, 0.358], ["O", 0.1527, 0.454, 0.2423], ["O", 0.1519, 0.9793, 0.4594], ["O", 0.7852, 0.4521, 0.6271], ["O", 0.5195, 0.6261, 0.3636], ["Ta", 0.3455, 0.6499, 0.7807], ["Ta", 0.897, 0.0401, 0.5442], ["O", 0.016, 0.998, 0.2868], ["Ta", 0.0902, 0.4557, 0.3098], ["Ta", 0.2221, 0.8075, 0.8607], ["Ta", 0.2122, 0.8814, 0.7308], ["Ta", 0.368, 0.338, 0.6026], ["O", 0.3723, 0.7791, 0.627], ["Ta", 0.7588, 0.4097, 0.7717], ["O", 0.9367, 0.6936, 0.475], ["O", 0.7581, 0.6993, 0.8981], ["Ta", 0.7294, 0.5558, 0.6739], ["O", 0.9111, 0.8521, 0.5375], ["O", 0.8467, 0.5496, 0.3772], ["O", 0.3457, 0.9874, 0.8594], ["O", 0.5344, 0.2297, 0.5424], ["O", 0.2782, 0.9116, 0.5657], ["Ta", 0.5755, 0.1229, 0.7206], ["O", 0.9389, 0.2952, 0.6217], ["O", 0.3216, 0.1589, 0.6023], ["O", 0.4438, 0.4095, 0.2378], ["O", 0.0893, 0.9478, 0.7292], ["O", 0.6313, 0.8402, 0.6587], ["O", 0.5959, 0.2274, 0.7885], ["O", 0.191, 0.0793, 0.816], ["H", 0.3503, 0.3344, 0.2297], ["H", 0.4794, 0.6919, 0.2378], ["H", 0.606, 0.3796, 0.2287], ["H", 0.1747, 0.3874, 0.2292], ["H", 0.5423, 0.2982, 0.892], ["H", 0.6211, 0.8409, 0.849], ["H", 0.727, 0.954, 0.8844], ["H", 0.7197, 0.7621, 0.8961]]}, "definitions": "The barrier for holes is the channel's valence edge less the insulator's, and that for electrons is the insulator's conduction edge less the channel's. By our own rule, the glass's valence edge passes over one filled level for every 20 anions, which in oxides usually puts it 0.2 to 0.7 eV under the highest, and with nitrogen can put it further. Its conduction edge passes over up to as many empty levels that are spread over fewer than ten atoms.", "run_times": ["r²SCAN and HSE06 on the channel in our DFT code, 2 runs (3 to 12 atoms): 24 to 45 s each on 16 vCPUs (AMD EPYC, Intel Xeon).", "melt, quench and vibrations of the glass with PET-MAD, 6 runs (98 atoms): 808 to 2,066 s each on 4 vCPUs (AMD EPYC, Intel Xeon).", "r²SCAN relaxation of the glass in our DFT code, 6 runs (98 atoms): 106 to 384 s each on 16 vCPUs (AMD EPYC).", "levels of the glass in our DFT code, once with HSE06 and twice with dielectric-dependent PBE0, 6 runs (98 atoms): 179 to 394 s each on 16 vCPUs (AMD EPYC).", "melt and quench of the film with PET-MAD, 16 runs (130 atoms): 721 to 2,483 s each on 4 vCPUs (AMD EPYC, Intel Xeon).", "relaxation of the sheet on the film with PET-MAD and D3, 16 runs (166 atoms): 182 to 641 s each on 4 vCPUs (AMD EPYC, Intel Xeon).", "r²SCAN+rVV10 relaxation of the stack in our DFT code, 16 runs (166 atoms): 84 to 147 s each on 16 vCPUs (AMD EPYC, Intel Xeon)."]}